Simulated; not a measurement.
{"formula": "AgGaSe2", "space_group": "I-42d", "property": "point defect", "of": {"defect": "interstitial H"}, "method": {"name": "r²SCAN+rVV10 supercell at one k-point, searched from several starting structures in PBEsol, corrected for its size, and set against HSE06's band edges", "program": "VASP 6.6.1, with our DFT code for the band edges and the permittivity, and pydefect 0.10.1 for the correction", "known_error": "Hydrogen's levels were 0.07 eV from measured ones on average in eight semiconductors; formation energies were 0.5 eV off for Schottky and Frenkel pairs, nearly all in halides, and a like calculation of neutral oxygen vacancies was 0.8 eV off."}, "notes": ["Charges from +1 to −1 were calculated, in a supercell of 48 atoms whose images lie 10.9 Å apart. There, at one mean-value k-point, away from Γ, VASP relaxed 13 defect structures with PBEsol, and then, with r²SCAN+rVV10, the best at each charge that the defect held. A relaxation stops, often at its first step in the second functional, once it is predicted to gain under 4 meV more in the first or 8 meV in the second, and that gain is counted. One that runs out of steps may have up to 50 meV left. The size correction (after Kumagai and Oba) uses a static permittivity of 10.4.", "H₂ is taken as no richer than at 1000 K and 1 bar, and all else is at 0 K.", "Only its likeliest places were calculated, so a lower one may have been missed. Only the nearest neighbours are listed, so longer bonds may be left out.", "The remaining notes are on the crystal's structure and ground state.", "r²SCAN+rVV10 puts Cu's and Ag's filled d levels too high, so such a compound's gap is typically 0.6 to 1.1 eV too narrow, and can close."], "values": {"host_band_gap_eV": 1.44, "stable_charges": [1, -1], "transition_levels": [{"charges": "+1/-1", "above_valence_band_eV": 1.15, "below_conduction_band_eV": 0.29}], "formation_energy_with_fermi_level_at_valence_band_top_eV": {"+1": 0.82, "-1": 3.12}, "formation_energy_with_fermi_level_in_mid_gap_eV": 1.54, "growth_for_these_energies": {"favours_the_defect": "most", "chemical_potentials_from_elements_at_0_K_eV": {"H": -0.71}, "in_equilibrium_with": ["H₂ gas at 1000 K and 1 bar"]}}, "structure": {"cell": {"a": 5.989, "c": 10.916}, "sites": [["Ag", "4a", 0, 0, 0], ["Ga", "4b", 0, 0, 0.5], ["Se", "8d", 0.2813, 0.25, 0.125]], "relaxed_in": "r²SCAN+rVV10", "starting_structure": "a calculated one from the Open Quantum Materials Database"}, "ground_state": {"method": "r²SCAN+rVV10", "program": "our DFT code", "energy_above_hull_meV_per_atom": 0, "magnetic_order": "none"}, "notes_on_the_results": {"notes": ["Aligned by the mean electrostatic potential, HSE06's valence-band top lies 0.35 eV below r²SCAN+rVV10's, and its conduction-band bottom 0.27 eV above r²SCAN+rVV10's, whose gap is 0.82 eV with the supercell's settings. Unless it is said below, a deep level stays put while those edges move, so its depth changes by that edge's shift.", "The level (+1/−1) takes more than one electron at once (negative U), and there the charge 0 lies 0.27 eV higher by a hydrogen-like estimate.", "At a charge of +1, it has 1 Se at 1.53 Å. At a charge of −1, it has 1 Ga at 1.59 Å, and one Ga atom has moved 0.9 Å towards it.", "The remaining notes are on the crystal's structure and ground state.", "The crystal's relaxation began in space group Cc with 8 atoms in the primitive cell, and ended within 0.03 Å of the higher symmetry of space group I-42d.", "An estimate puts this formula's other structure higher. It rests on a stored DFT result in our DFT code's r²SCAN+rVV10."]}, "run_times": {"this_property": ["Our DFT code, r²SCAN single point, 2 runs (8 atoms): 10 s (60 k-points) and 26 s (200 k-points) on 4 vCPUs (AMD EPYC).", "Our DFT code, r²SCAN single point with band energies (8 atoms, 120 k-points, bands at 172 k-points): 15 s on 16 vCPUs (AMD EPYC).", "Our DFT code, r²SCAN single point with band energies, 2 runs (8 atoms): 17 s (5×5×5 k-mesh, bands at 4 k-points) and 19 s (120 k-points, bands at 5 k-points) on 4 vCPUs (AMD EPYC).", "Our DFT code, HSE06 single point with band energies (8 atoms, 75 k-points, bands at 3 k-points): 1.8 min on 16 vCPUs (AMD EPYC).", "Our DFT code, r²SCAN DFPT Γ-point phonons, permittivity and Born charges with their ground state (8 atoms, 120 k-points, further k-points of its own for the field's response): 1.8 min on 16 vCPUs (AMD EPYC).", "pydefect, finite-size charge corrections, 13 runs: 2 to 3 s each on 4 vCPUs, summing to 33 s.", "Its runs, timed or not, include those on the perfect crystal, and any on an element, but not those behind its hull of competing phases."]}}